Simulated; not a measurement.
{"formula": "CaAlSiH", "space_group": "P3m1", "property": "surface energy and band edges", "of": {"face": "(0 1 -1 1)", "terminations": ["Al, with Ca at 0.36 Å beneath it as cut", "H, with Si at 0.41 Å beneath it as cut"]}, "method": {"name": "r²SCAN on a slab", "program": "dft"}, "notes": ["Those differ slightly, which adds to the error of any difference between the runs, and can by itself fail a check.", "The cut breaks 4.1 Al–Si (2.44 Å), 4.1 Ca–H (2.42 Å) and 4.1 Ca–Si (3.14 Å) bonds per nm², besides 4.1 Ca–Al (3.22 Å) contacts, for the two new faces together.", "The slab's two sides differ, so its energy and stress are their means, and any pair of numbers is in the order of the terminations.", "The slab is bare and stoichiometric. A learned potential (PET-OMat) chose its cut."], "caution": "Some of these results are doubtful; see the notes after them.", "values": {"mean_surface_energy_J_per_m2": null, "ionisation_energy_eV": null, "electron_affinity_eV": null}, "structure": {"cell": {"a": 4.126, "c": 4.732}, "sites": [["Ca", "1a", 0, 0, 0], ["Al", "1b", "1/3", "2/3", 0.4578], ["Si", "1c", "2/3", "1/3", 0.5671], ["H", "1b", "1/3", "2/3", 0.0916]], "relaxed_in": "r²SCAN", "starting_structure": "a calculated one from the Materials Project", "slab": {"atoms": 32, "thickness_A": 22.8, "surface_cell": {"a": 4.13, "b": 6.28, "gamma": 109.2}}}, "ground_state": {"method": "r²SCAN", "program": "dft", "energy_above_hull_meV_per_atom": 5, "magnetic_order": "none"}, "notes_on_the_results": {"notes": ["As cut, the slab has an electric field inside, from a polar cut or from charge that passes between its sides, and it wasn't relaxed. Another termination of this face needn't have one. Such a field tilts a slab's levels, and makes its energy depend on its thickness. So its figures are unreliable, and none is given as a value.", "The remaining notes are on the crystal's structure and ground state.", "At its size, the gap in r²SCAN is typically 20 to 40% too narrow, by our tests, and can be under half the real one."], "on_the_method": {"known_error": "None applies, since it gives no value."}}, "run_times": {"this_property": ["The learned potential PET-OMat, first guess at the structure, which DFT may not use (4 atoms): 9 s on 4 vCPUs (Intel Xeon).", "The learned potential PET-OMat, screening and relaxations of candidate slabs, 5 runs (at most 128 atoms): from 48 s (1 face) to 3.4 min (13 faces) on 16 vCPUs (AMD EPYC), summing to 7.7 min.", "r²SCAN single point, 14 runs: from 14 s (16 atoms, 16 k-points, cell with vacuum) to 2.3 min (4 atoms, 4,508 k-points) on 4 vCPUs (Intel Xeon), summing to 9.8 min.", "r²SCAN single point, 18 runs: from 12 s (20 atoms, 196 k-points, cell with vacuum) to 3.0 min (64 atoms, 70 k-points, cell with vacuum) on 16 vCPUs, summing to 16 min.", "r²SCAN single point, 3 runs: from 3 s (4 atoms, 392 k-points) to 32 s (4 atoms, 3,234 k-points) on 4 vCPUs, summing to 47 s.", "r²SCAN single point, 2 runs (40 atoms, cell with vacuum): 65 s (28 k-points) and 1.9 min (112 k-points) on 16 vCPUs (Intel Xeon).", "r²SCAN relaxation in a fixed cell, 8 runs (cell with vacuum): from 11 s (16 atoms, 30 k-points, 5 steps) to 62 s (40 atoms, 45 k-points, 5 steps) on 16 vCPUs, summing to 3.6 min.", "r²SCAN single point with band energies, 2 runs (cell with vacuum): 14 s (24 atoms, 42 k-points, bands at 33 k-points) and 4.0 min (40 atoms, 98 k-points, bands at 26 k-points) on 16 vCPUs.", "r²SCAN single point with band energies (4 atoms, 288 k-points, bands at 1 k-point): 7 s on 4 vCPUs (Intel Xeon).", "HSE06 single point with band energies (4 atoms, 288 k-points, bands at 1 k-point): 8 s on 16 vCPUs (AMD EPYC).", "HSE06 single point, 3 runs (cell with vacuum): from 28 s (16 atoms, 16 k-points) to 50 s (28 atoms, 15 k-points) on 16 vCPUs, summing to 2.1 min.", "Together these used 11 vCPU-hours.", "These runs were for 7 cuts of its faces together."]}}